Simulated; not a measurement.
{"formula": "Ca2Rh", "space_group": "Fm-3m", "property": "vacancy", "of": {"defect": "Ca vacancy", "charge": 0}, "method": {"name": "r²SCAN supercell, relaxed in a fixed cell", "program": "dft", "known_error": "In 25 pure metals the vacancy's energy was 0.3 eV from the measured one on average and up to 1.1 eV off; no alloy or metallic compound was checked, and of magnetic compounds only two oxides, whose O vacancies were 0.3 and 0.9 eV too high."}, "notes": ["It is in a supercell of 48 atoms that repeats every 11.9 Å.", "In the compound the chemical potential of Ca is at most its element's, and wherever it is lower, the vacancy costs less by as much.", "The remaining notes are on the crystal's structure and ground state.", "A real form can lie above another if it is made at high pressure or temperature. DFT can also misrank two forms, as r²SCAN puts rutile above anatase, and hcp Co above bcc."], "caution": "The crystal's structure or ground state is in some doubt; see the notes after the results.", "values": {"formation_energy_with_its_atom_put_in_its_element_eV": 1.33, "the_same_with_no_atom_moved_eV": 2.54, "element_as": "fcc Ca (space group Fm-3m)", "change_of_net_moment_muB": 0.1}, "structure": {"cell": {"a": 6.878}, "sites": [["Ca", "8c", 0.25, 0.25, 0.25], ["Rh", "4a", 0, 0, 0]], "relaxed_in": "r²SCAN", "starting_structure": "a calculated one from the Materials Project"}, "ground_state": {"method": "r²SCAN", "program": "dft", "energy_above_hull_meV_per_atom": 118, "magnetic_order": "none"}, "notes_on_the_results": {"notes": ["Relaxing moves the nearest atoms: 4 Rh by 0.31 Å outwards; 6 Ca by 0.43 Å inwards.", "A learned potential (PET-OMat) gave DFT its first guess, and found no other low minimum by pushing the atoms around this vacancy. From the undistorted crystal, DFT reached the same energy.", "The remaining notes are on the crystal's structure and ground state.", "Another structure of this formula, one from Alexandria in space group I4/mcm, lies 101 meV per atom below the crystal."]}, "run_times": {"this_property": ["The learned potential PET-OMat, relaxations of a supercell with a vacancy (47 atoms, 1 defect position): 26 s on 16 vCPUs (AMD EPYC).", "r²SCAN relaxation in a fixed cell, 5 runs (3×3×3 k-mesh): from 14 s (47 atoms, 4 steps) to 3.7 min (47 atoms, spin-polarised, 2 steps) on 16 vCPUs, summing to 6.2 min.", "r²SCAN single point, 6 runs (47 atoms, spin-polarised): from 37 s (3×3×3 k-mesh) to 9.1 min (5×5×5 k-mesh) on 16 vCPUs, summing to 14 min.", "r²SCAN single point, 2 runs (3 atoms): 5 s (432 k-points) and 8 s (2,000 k-points) on 4 vCPUs (Intel Xeon).", "Together these used 5.5 vCPU-hours.", "Its runs, timed or not, include those on the perfect crystal, but not any shared ones behind its element's energy."]}}